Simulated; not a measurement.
{"formula": "K2CoS2", "space_group": "Ibam", "property": "orbital make-up of the electronic states", "method": {"name": "r²SCAN+rVV10, with Löwdin's projections of the states", "program": "our DFT code", "known_error": "In our tests on 61 crystals, our DFT code and VASP agreed within 0.05 eV on a centre and 1 point on a share nine times in ten, but another choice of orbitals often changes a share by 10 to 60% of itself, and typically moves a centre by 0.1 eV, or by 0.3 for an early metal's d and 0.7 for a metal's p."}, "notes": ["Our DFT code projects the states on free atoms' orbitals, made orthogonal by Löwdin's method, and our own script averages over energy, so counts and shares are approximate.", "A shell's centre is the mean energy of the middle 80% of its filled states, over all its element's atoms, and its marks are the means around their 10% and 90% points. Its count includes its share of the bonds, so a formally empty shell has one too.", "Energies are from the valence-band top, and states are counted down to −12 eV, or −17 for K 3p and S 3p. A shell may have gaps between its marks, so its centre is a mean and needn't be a level. Weight in a distant band can pull a mark far out, and the centre too.", "The shares of the highest filled and the lowest empty state are means over any states that are degenerate with them. Those within 0.3 eV can differ, since a flatter band nearby can outweigh that state.", "The rest of the states lies in shells that aren't named, such as most elements' outer s, or in no orbital, as between the atoms. Most metals' empty p shells aren't projected on, so their neighbours' counts and shares take in part of that weight.", "The remaining notes are on the crystal's structure and ground state.", "Without a U, the gap in r²SCAN+rVV10 of a compound with moments on an open d shell can be several times too narrow.", "r²SCAN+rVV10 can choose the wrong magnetic order, or give one to a crystal that really has none."], "values": {"filled_shells": {"K 3p": {"electrons_per_atom": 6.0, "centre_eV": -14.13, "lower_mark_eV": -14.3, "upper_mark_eV": -13.9}, "Co 3d": {"electrons_per_atom": 7.4, "centre_eV": -2.28, "lower_mark_eV": -4.1, "upper_mark_eV": -0.2}, "S 3p": {"electrons_per_atom": 5.2, "centre_eV": -2.57, "lower_mark_eV": -4.3, "upper_mark_eV": -0.8}}, "shares_within_0.3_eV_of_the_valence_band_top_percent": {"Co 3d": 69, "S 3p": 28, "the rest": 3}, "shares_within_0.3_eV_of_the_conduction_band_bottom_percent": {"Co 3d": 72, "S 3p": 17, "the rest": 11}, "shares_of_the_highest_filled_state_percent": {"Co 3d": 65, "S 3p": 33, "the rest": 2}, "shares_of_the_lowest_empty_state_percent": {"Co 3d": 80, "S 3p": 12, "the rest": 8}}, "structure": {"cell": {"a": 6.642, "b": 12.521, "c": 6.029}, "sites": [["K", "8j", 0.1629, 0.3533, 0], ["Co", "4a", 0, 0, 0.25], ["S", "8j", 0.184, 0.1008, 0]], "relaxed_in": "r²SCAN+rVV10", "starting_structure": "a calculated one from the Materials Project"}, "ground_state": {"method": "r²SCAN+rVV10", "program": "our DFT code", "energy_above_hull_meV_per_atom": 0, "magnetic_order": "antiferromagnetic"}, "notes_on_the_results": {"notes": ["The highest energy at which K 3p holds most of the states is −13.98 eV, and the next band begins 1.00 eV above that."]}, "run_times": {"this_property": ["Our DFT code, r²SCAN+rVV10 single point with density of states (10 atoms, 5×5×5 k-mesh, 10×10×10 k-mesh for the density of states, spin-polarised): 74 s on 16 vCPUs (AMD EPYC)."]}}